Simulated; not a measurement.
{"formula": "AcCuTh2N4", "space_group": "Cmcm", "property": "Bader charges", "method": {"name": "r²SCAN, with Bader's analysis of the density", "program": "our DFT code", "known_error": "In our tests on over 100 crystals, our DFT code's and VASP's mean charges of an element differed by 0.01 e in the median, and by about 0.3 e at most, in perchlorates, where our DFT code's match a calculation with all the electrons."}, "notes": ["Sites are numbered by element in the order of the structure's list, and are given only where an element's atoms differ by 0.05 e or more.", "A Bader charge is not an oxidation state: in a salt it's usually smaller, and in an alloy it also counts how the atoms share the space.", "Our own script averages the atoms' charges, and gives any maximum of the density on a bond between two like atoms of a non-metal or metalloid to those atoms.", "The values leave out spin–orbit coupling.", "The remaining notes are on the crystal's structure and ground state.", "The gap in r²SCAN is typically 20 to 30% too narrow, by our tests.", "With spin–orbit coupling a gap in r²SCAN is usually too narrow, so it needn't be nearer the real one than the gap without."], "values": {"mean_charges_e": {"Cu": 0.38, "Ac": 2.0, "Th": 2.33, "N": -1.76}, "charges_of_unlike_sites_e": {"N1": -1.84, "N2": -1.71, "N3": -1.75}, "mean_basin_volumes_Å3": {"Cu": 11.9, "Ac": 23.0, "Th": 18.5, "N": 15.1}}, "structure": {"cell": {"a": 3.675, "b": 11.99, "c": 12.014}, "sites": [["Cu", "4c", 0, 0.1688, 0.25], ["Ac", "4c", 0, 0.8993, 0.25], ["Th", "8f", 0, 0.3676, 0.5598], ["N", "4a", 0, 0, 0], ["N", "4c", 0, 0.5557, 0.25], ["N", "8f", 0, 0.2638, 0.1118]], "relaxed_in": "r²SCAN", "starting_structure": "a calculated one from the Alexandria database"}, "ground_state": {"method": "r²SCAN", "program": "our DFT code", "energy_above_hull_meV_per_atom": 0, "magnetic_order": "none"}, "run_times": {"this_property": ["Our DFT code, r²SCAN single point with Bader charges (16 atoms, 180 k-points): 53 s on 4 vCPUs (Intel Xeon)."]}}